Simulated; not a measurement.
{"formula": "Pd2AuBi", "space_group": "Fm-3m", "property": "orbital make-up of the electronic states", "method": {"name": "r²SCAN, with Löwdin's projections of the states", "program": "our DFT code", "known_error": "In our tests on 61 crystals, our DFT code and VASP agreed within 0.05 eV on a centre and 1 point on a share nine times in ten, but another choice of orbitals often changes a share by 10 to 60% of itself, and typically moves a centre by 0.1 eV, or by 0.3 for an early metal's d and 0.7 for a metal's p."}, "notes": ["Our DFT code projects the states on free atoms' orbitals, made orthogonal by Löwdin's method, and our own script averages over energy, so counts and shares are approximate.", "A shell's centre is the mean energy of the middle 80% of its filled states, over all its element's atoms, and its marks are the means around their 10% and 90% points. Its count includes its share of the bonds, so a formally empty shell has one too.", "Energies are from the Fermi level, and states are counted down to −12 eV, or −17 for Bi 6s and Bi 6p. A shell may have gaps between its marks, so its centre is a mean and needn't be a level. Weight in a distant band can pull a mark far out, and the centre too.", "Densities of states are of both spins, and are converged to about 5%, except beside narrow peaks and in dips. Those at the Fermi level are averaged over about 0.1 eV, so beside a steep edge they take in its tail.", "The rest of the states lies in shells that aren't named, such as most elements' outer s, or in no orbital, as between the atoms. Most metals' empty p shells aren't projected on, so their neighbours' counts and shares take in part of that weight.", "These states are calculated without spin–orbit coupling, which would split Au 5d and Bi 6p."], "values": {"filled_shells": {"Pd 4d": {"electrons_per_atom": 9.4, "centre_eV": -2.78, "lower_mark_eV": -5.0, "upper_mark_eV": -1.4}, "Au 5d": {"electrons_per_atom": 9.7, "centre_eV": -4.34, "lower_mark_eV": -5.5, "upper_mark_eV": -2.2}, "Bi 6s": {"electrons_per_atom": 1.8, "centre_eV": -11.19, "lower_mark_eV": -12.3, "upper_mark_eV": -2.7}, "Bi 6p": {"electrons_per_atom": 3.1, "centre_eV": -4.12, "lower_mark_eV": -6.5, "upper_mark_eV": -0.7}}, "states_at_the_fermi_level_per_eV_per_atom": 0.33, "mean_states_per_eV_per_atom_in_ranges_from_the_fermi_level": {"−1.5 to 0 eV": 0.52, "−0.3 to 0 eV": 0.34, "0 to 0.3 eV": 0.34, "0 to 1.5 eV": 0.31}, "shares_at_the_fermi_level_percent": {"Pd 4d": 36, "Bi 6p": 33, "Au 5d": 6, "Bi 6s": 4, "the rest": 21}, "states_at_the_fermi_level_per_eV_per_atom_of_its_element": {"Pd 4d": 0.24, "Au 5d": 0.085, "Bi 6s": 0.047, "Bi 6p": 0.43}}, "structure": {"cell": {"a": 6.631}, "sites": [["Pd", "8c", 0.25, 0.25, 0.25], ["Au", "4a", 0, 0, 0], ["Bi", "4b", 0.5, 0.5, 0.5]], "relaxed_in": "r²SCAN", "starting_structure": "a calculated one from the Materials Project"}, "ground_state": {"method": "r²SCAN", "program": "our DFT code", "energy_above_hull_meV_per_atom": 25, "magnetic_order": "none"}, "notes_on_the_results": {"notes": ["Within 1.5 eV of the Fermi level the density of states, per eV and atom and averaged over about 0.1 eV, is highest (0.98) at −0.95 eV. It stays above half of that from −1.18 to −0.68 eV. Within 1.5 eV of the Fermi level it is lowest (0.27) at +0.85 eV."]}, "run_times": {"this_property": ["Our DFT code, r²SCAN single point with density of states (4 atoms, 9×9×9 k-mesh, 17×17×17 k-mesh for the density of states): 11 s on 4 vCPUs (AMD EPYC)."]}}